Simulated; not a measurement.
{"material": "amorphous Co₈₀P₁₂W₈", "nominal_atomic_percent": {"Co": 80, "P": 12, "W": 8}, "how_its_cells_were_made": "The learned potential PET-OMat-S 1.0 cooled 4 melts of about 100 atoms (starting temperature 1900 to 2200 K) at 21 to 25 K/ps, with its pressure corrected to DFT's, to 45% of their starting temperature, and then to 300 K in a few ps. VASP, in r²SCAN at one k-point, with collinear spin from a ferromagnetic start, then relaxed each glass's atoms and volume at 0 K. So fast a quench leaves more disorder than a real glass has, and the composition may really crystallise or unmix.", "cell": "Number 3 of 4. One cell's values scatter about the glass's.", "atoms_in_the_cell": {"Co": 80, "P": 12, "W": 8}, "structure": {"method": "A learned potential's quench, relaxed in r²SCAN by VASP.", "cubic_cell_side_angstrom": 10.401, "positions_angstrom": {"Co": [[10.02, 3.4, 0.47], [3.05, 3.76, 9.25], [7.49, 9.29, 5.54], [0.75, 3.14, 3.11], [5.73, 8.4, 1.97], [1.39, 9.43, 1.38], [8.17, 7.16, 1.05], [3.87, 0.74, 4.08], [8.17, 3.99, 9.09], [0.88, 6.56, 8.58], [2.4, 5.04, 7.34], [0.46, 4.02, 8.63], [9.64, 5.66, 10.14], [2.3, 1.2, 2.21], [3.81, 8.42, 4.36], [6.95, 2.93, 0.79], [2.98, 3.8, 5.23], [1.93, 3.05, 0.9], [5.36, 7.47, 8.61], [2.38, 10.07, 6.09], [6.03, 1.31, 6.41], [4.25, 6.49, 2.81], [2.97, 7.67, 7.23], [1.62, 7.16, 3.37], [9.5, 6.72, 2.94], [2.89, 0.32, 10.33], [3.78, 1.58, 6.17], [5.98, 10.08, 3.85], [0.28, 1.19, 0.9], [5.41, 4.22, 2.3], [8.79, 2.29, 2.46], [6.77, 8.53, 10.24], [0.23, 9.94, 9.65], [3.23, 6.22, 5.19], [5.14, 2.84, 4.68], [0.18, 0.82, 3.16], [5.33, 5.14, 4.71], [4.41, 0.05, 1.88], [9.44, 2.23, 4.86], [0.93, 6.25, 6.08], [6.98, 0.08, 1.51], [6.47, 5.49, 7.37], [2.41, 7.0, 0.98], [3.49, 4.84, 1.09], [2.04, 8.43, 9.46], [4.21, 8.53, 0.04], [7.35, 3.81, 3.8], [4.25, 1.67, 8.55], [6.83, 6.05, 2.7], [4.74, 3.63, 7.07], [5.92, 1.83, 2.73], [10.1, 10.09, 5.32], [0.14, 7.56, 0.82], [5.4, 6.45, 0.59], [3.43, 3.01, 2.98], [10.21, 8.87, 3.23], [8.86, 4.62, 2.03], [7.44, 6.38, 9.29], [0.7, 3.75, 5.99], [3.97, 9.63, 8.29], [1.67, 1.7, 4.83], [8.42, 0.13, 3.54], [0.83, 5.25, 1.89], [7.83, 8.34, 3.24], [3.41, 6.29, 9.35], [8.38, 1.02, 6.91], [5.49, 0.18, 10.1], [2.33, 2.71, 7.31], [9.62, 7.63, 5.24], [0.62, 8.66, 7.33], [5.42, 7.49, 6.15], [4.76, 9.79, 5.97], [1.96, 9.78, 3.71], [8.16, 10.25, 9.37], [0.52, 1.23, 6.93], [7.68, 7.59, 7.27], [1.49, 1.85, 9.28], [9.28, 7.95, 9.18], [9.22, 9.53, 1.22], [9.57, 1.83, 8.99]], "P": [[3.35, 8.5, 2.19], [1.91, 10.36, 8.19], [7.27, 1.65, 4.63], [5.86, 7.58, 4.04], [8.47, 1.47, 0.4], [8.98, 9.38, 7.35], [9.44, 3.01, 7.18], [2.57, 5.07, 3.29], [4.37, 5.87, 7.24], [7.23, 5.06, 0.63], [1.54, 8.22, 5.33], [1.55, 5.16, 10.2]], "W": [[6.39, 9.68, 7.84], [5.46, 4.33, 9.49], [6.73, 2.0, 8.72], [4.46, 2.36, 0.62], [7.6, 6.22, 5.17], [7.32, 3.56, 6.28], [9.2, 5.56, 7.3], [9.66, 4.86, 4.42]]}}, "density": {"method": "The volume that VASP's r²SCAN gave after the learned potential's quench.", "known_error": "Against 31 measured amorphous metals it was 3% high on average, and its root-mean-square error in a change was 9%.", "g_per_cm3": 9.68}}